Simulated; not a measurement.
{"formula": "Bi3(TeO6)(BO3)", "space_group": "P6_3", "property": "an insulator's quasiparticle gap, as photoemission measures it", "method": {"name": "a repeat of G₀W₀, starting from the crystal as relaxed in r²SCAN", "program": "VASP 6.6.1", "settings": {"start": "r²SCAN"}, "as_run": ["G₀W₀ was repeated only on a coarser k-mesh and with the smaller bases, with no estimate of the repeat's own error. The corrections for finer meshes and for the largest basis are our DFT code's in both results, and are unchecked."], "by_quantity": ["band gap, least direct gap: G₀W₀ from r²SCAN"], "the_first_calculation_in_general": "One step of many-body perturbation theory corrects a starting functional's band edges for screened exchange and correlation. Excitons, phonons and spin–orbit coupling, which usually lower absorption edges, are left out. Started from r²SCAN it averaged 0.1 eV above 24 simple solids' measured gaps, and started from HSE06 0.3, scattering by 0.2. From r²SCAN, shallow filled d levels left gaps too narrow, by 1.4 eV in CuCl and 0.5 in ZnO, probably partly because our basis is incomplete. Our DFT code calculates the quasiparticle levels. Our own scripts extrapolate them in plane waves and k-points, interpolate the corrections onto the crystal's denser bands, and for heavy atoms may estimate spin–orbit coupling from its effect in r²SCAN."}, "caution": "Some of these results are doubtful; see the notes after them.", "values": {"band_gap_by_G₀W₀_from_r²SCAN_in_eV": 4.52, "least_direct_gap_by_G₀W₀_from_r²SCAN_in_eV": 4.65, "excess_of_the_least_direct_gap_over_the_band_gap_by_G₀W₀_from_r²SCAN_in_eV": 0.13}, "structure": {"cell": {"a": 8.798, "c": 5.87}, "sites": [["Bi", "6c", 0.0491, 0.3466, 0], ["B", "2a", 0, 0, 0.1851], ["Te", "2b", "1/3", "2/3", 0.5275], ["O", "6c", 0.079, 0.1799, 0.6798], ["O", "6c", 0.1249, 0.5842, 0.7161], ["O", "6c", 0.2141, 0.7538, 0.3395]], "relaxed_in": "r²SCAN", "starting_structure": "a measured one from the Crystallography Open Database"}, "notes_on_the_results": {"notes": ["VASP repeated G₀W₀ from r²SCAN on the ground state's structure, with its own PAW files, on 2 k-points. A band edge lies off that mesh, so the two codes are taken to differ there as they do on it. VASP also repeated the runs that extrapolate the basis, up to a cutoff of 165 eV in the screening, on a coarse mesh. The corrections for finer meshes and higher cutoffs are our DFT code's.", "Band gap by G₀W₀: 4.52 eV with VASP's runs in place of those of our DFT code, against 4.50 from our DFT code alone. The least direct gap is 4.65 eV, against 4.64.", "G₀W₀ was repeated only on a coarser k-mesh and with the smaller bases, with no estimate of the repeat's own error. The corrections for finer meshes and for the largest basis are our DFT code's in both results, and are unchecked."]}, "run_times": {"this_calculation": ["VASP, G₀W₀@r²SCAN quasiparticle energies with their ground state, 2 runs (28 atoms, 2 k-points): 16 min (1,040 bands, 100 eV screening cutoff) and 20 min (1,104 bands, 105 eV screening cutoff) on 16 vCPUs (AMD EPYC).", "VASP, G₀W₀@r²SCAN quasiparticle energies with their ground state (28 atoms, 2 k-points, 2,040 bands, 165 eV screening cutoff): 22 min on 60 vCPUs (AMD EPYC).", "Together these used 31 vCPU-hours."]}}